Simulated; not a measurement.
{"formula": "Y3Ru2Cu", "space_group": "P4/mmm", "property": "orbital make-up of the electronic states", "method": {"name": "r²SCAN, with Löwdin's projections of the states", "program": "our DFT code", "known_error": "In our tests on 61 crystals, our DFT code and VASP agreed within 0.05 eV on a centre and 1 point on a share nine times in ten, but another choice of orbitals often changes a share by 10 to 60% of itself, and typically moves a centre by 0.1 eV, or by 0.3 for an early metal's d and 0.7 for a metal's p."}, "notes": ["Our DFT code projects the states on free atoms' orbitals, made orthogonal by Löwdin's method, and our own script averages over energy, so counts and shares are approximate.", "A shell's centre is the mean energy of the middle 80% of its filled states, over all its element's atoms, and its marks are the means around their 10% and 90% points. Its count includes its share of the bonds, so a formally empty shell has one too.", "Energies are from the Fermi level, and states are counted down to −12 eV, or −17 for Y 4d. A shell may have gaps between its marks, so its centre is a mean and needn't be a level. Weight in a distant band can pull a mark far out, and the centre too.", "Densities of states are of both spins, and are converged to about 5%, except beside narrow peaks and in dips. Those at the Fermi level are averaged over about 0.1 eV, so beside a steep edge they take in its tail.", "The rest of the states lies in shells that aren't named, such as most elements' outer s, or in no orbital, as between the atoms. Most metals' empty p shells aren't projected on, so their neighbours' counts and shares take in part of that weight.", "The d shell of Y is wide enough to take in part of the neighbours' states, so its weight in the filled states and at the Fermi level can be too high."], "structure": {"cell": {"a": 3.398, "c": 10.407}, "sites": [["Y", "1a", 0, 0, 0], ["Y", "2g", 0, 0, 0.3237], ["Ru", "2h", 0.5, 0.5, 0.1683], ["Cu", "1d", 0.5, 0.5, 0.5]], "relaxed_in": "r²SCAN", "starting_structure": "a calculated one from the Open Quantum Materials Database"}, "values": {"filled_shells": {"Y 4d": {"electrons_per_atom": 2.1, "centre_eV": -1.97, "lower_mark_eV": -3.5, "upper_mark_eV": -0.5}, "Ru 4d": {"electrons_per_atom": 7.5, "centre_eV": -1.64, "lower_mark_eV": -2.8, "upper_mark_eV": -0.8}, "Cu 3d": {"electrons_per_atom": 9.7, "centre_eV": -3.14, "lower_mark_eV": -3.5, "upper_mark_eV": -2.6}}, "states_at_the_fermi_level_per_eV_per_atom": 0.53, "mean_states_per_eV_per_atom_in_ranges_from_the_fermi_level": {"−1.5 to 0 eV": 1.12, "−0.3 to 0 eV": 0.46, "0 to 0.3 eV": 0.54, "0 to 1.5 eV": 0.53}, "shares_at_the_fermi_level_percent": {"Y 4d": 44, "Ru 4d": 29, "Cu 3d": 3, "the rest": 23}, "states_at_the_fermi_level_per_eV_per_atom_of_its_element": {"Y 4d": 0.47, "Ru 4d": 0.47, "Cu 3d": 0.096}}, "ground_state": {"method": "r²SCAN", "program": "our DFT code", "energy_above_hull_meV_per_atom": 7, "magnetic_order": "none"}, "notes_on_the_results": {"notes": ["Within 1.5 eV of the Fermi level the density of states, per eV and atom and averaged over about 0.1 eV, is highest (1.83) at −1.20 eV. Within 1.5 eV of the Fermi level it is lowest (0.40) at +0.85 eV."]}, "run_times": {"this_property": ["Our DFT code, r²SCAN single point with density of states (6 atoms, 484 k-points, 2,527-point k-mesh for the density of states): 29 s on 4 vCPUs (AMD EPYC)."]}}